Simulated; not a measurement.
{"formula": "Cu(BF4)2", "space_group": "C2/m", "property": "magnetic ordering temperature, exchange couplings and magnons", "method": {"name": "r²SCAN+rVV10 fit to collinear orders' energies, with a classical Monte Carlo", "program": "The DFT code and UppASD 6.0.2", "known_error": "On insulators in our tests, it came within a quarter of the measured ordering temperature for 8 of 17, and was mostly too high."}, "notes": ["The couplings are from the energies of collinear orders, with the relaxed crystal held. 10 runs were made, in cells of up to 22 atoms. The k-meshes have 36 to 45 points.", "The Curie–Weiss temperature is much rougher than an ordering temperature, and can have the wrong sign where couplings compete.", "With the same couplings, quantum spins S would have mean-field and Curie–Weiss temperatures (S + 1)/S times as large as these classical ones.", "The remaining notes are on the crystal's structure and ground state.", "Without a U, the gap in r²SCAN+rVV10 of a compound with moments on an open d shell can be several times too narrow.", "r²SCAN+rVV10 can choose the wrong magnetic order, or give one to a crystal that really has none."], "caution": "Some of these results are doubtful; see the notes after them.", "values": {"neel_temperature_K": null}, "structure": {"cell": {"a": 9.411, "b": 5.893, "c": 4.588, "beta": 103.92}, "sites": [["Cu", "2a", 0, 0, 0], ["B", "4i", 0.1964, 0, 0.6625], ["F", "4i", 0.1615, 0, 0.3334], ["F", "4i", 0.3427, 0, 0.7598], ["F", "8j", 0.1263, 0.1887, 0.7555]], "relaxed_in": "r²SCAN+rVV10", "starting_structure": "a calculated one from the Alexandria database"}, "ground_state": {"method": "r²SCAN+rVV10", "program": "dft", "energy_above_hull_meV_per_atom": 38, "magnetic_order": "antiferromagnetic"}, "notes_on_the_results": {"notes": ["This fit gave KCuF₃ five times its measured temperature, so with spins on Cu none of the figures below is given as a value.", "They are fitted to E = −Σ J e·e over pairs of unit vectors, so a positive J favours parallel spins. There are 5 couplings, out to 7.5 Å, which take in those of longer bonds. They have as many terms as there are energies, so nothing tests the fit. The spins are Cu 1.0 μB, by the orders' net moments.", "The chief couplings in meV, each with the first atom's number of such neighbours and how their spins lie: Cu–Cu −0.36 (2 at 4.59 Å, opposed), 0.00 (4 at 5.55 Å, half opposed), 0.00 (2 at 5.89 Å, opposed), 0.00 (4 at 6.44 Å, half opposed), 0.00 (4 at 7.47 Å, parallel).", "All of one atom's couplings add up to: Cu +0.71 meV. In such a sum each counts as positive where it favours this order. In the model, parallel spins lie 0.70 meV per spin above this order, with the structure held.", "Cooled in UppASD, the model ends in another collinear order, 0.01 meV per spin below this order. That gain is 1.7% of the cooled state's energy. In that state the Cu–Cu pairs at 5.55 Å that are opposed in this order have a mean cosine of +1.00, and the Cu–Cu pairs at 5.89 Å that are opposed in this order have a mean cosine of +1.00.", "In a classical Monte Carlo (UppASD) the cooled state orders at 0.52 K, against 2.8 K in mean field. That state isn't the collinear order that was calculated. Its couplings of over a twentieth of the strongest join the spins only into chains. The Monte Carlo's figure then rests on what little holds the order together, and on the shape of the sample that was simulated, so it isn't given as a value. Whether and where the real crystal orders would also depend on quantum fluctuations and on the anisotropy, which is left out. The Curie–Weiss temperature is −2.7 K."]}, "run_times": {"this_property": ["r²SCAN+rVV10 single point, 10 runs (22 atoms, spin-polarised): from 13 s (36 k-points) to 26 s (45 k-points) on 16 vCPUs, summing to 2.8 min.", "UppASD, classical Heisenberg Monte Carlo temperature scan with the model's ground state (2 spins and 16 couplings per cell, supercells of some thousands of spins): 19 s on 16 vCPUs (Intel Xeon).", "Together these used 50 vCPU-minutes."]}}